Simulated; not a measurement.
{"formula": "CsTa3O6(SeO3)2", "space_group": "P-3m1", "property": "the gap and the moments in a hybrid functional", "method": {"name": "a hybrid functional, starting from the crystal as relaxed in r²SCAN", "program": "dft", "settings": {"hybrid": "r2SCAN0"}, "run_in": "r²SCAN0", "as_run": ["The DFT code calculated the crystal as relaxed in r²SCAN, with no atom moved, in r²SCAN0, which has 25% exact exchange at every range, with the rest of exchange and correlation from r²SCAN."], "in_general": "Bands and any moments are made self-consistent in the hybrid from the ground state's magnetic order, with atoms held and without spin–orbit coupling. The less a crystal screens, the more exact exchange it needs. In our tests against 125 nonmagnetic solids' measured gaps, HSE06 was mostly nearer where PBE0 gave under 5 eV, which averaged 0.5 too wide. PBE0 was nearer above. Beyond 6.5 eV both fell short. The DFT code gives the levels and the moments, and our own scripts find the band edges among them."}, "notes": ["The DFT code calculated the crystal as relaxed in r²SCAN, with no atom moved, in r²SCAN0, which has 25% exact exchange at every range, with the rest of exchange and correlation from r²SCAN."], "values": {"band_gap_by_r²SCAN0_in_eV": 5.26}, "structure": {"cell": {"a": 5.549, "c": 10.662}, "sites": [["Cs", "1a", 0, 0, 0], ["Ta", "1b", 0, 0, 0.5], ["Ta", "2d", "1/3", "2/3", 0.3016], ["Se", "2d", "1/3", "2/3", 0.7501], ["O", "6i", 0.1658, 0.8342, 0.3918], ["O", "6i", 0.4925, 0.5075, 0.8233]], "relaxed_in": "r²SCAN", "starting_structure": "a measured one from the Crystallography Open Database"}, "notes_on_the_results": {"notes": ["Band gap (r²SCAN0): 5.26 eV, direct, at Γ. r²SCAN's own gap is 3.16 eV, and direct."]}, "run_times": {"this_calculation": ["r²SCAN0 single point with band energies (18 atoms, 36 k-points, bands at 4 k-points): 65 s on 16 vCPUs (AMD EPYC)."]}}